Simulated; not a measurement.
{"formula": "Cs2AgF4", "space_group": "Cmce", "property": "relaxed structure and ground state", "method": {"name": "B3LYP", "program": "dft", "in_general": "The crystal is relaxed with density functional theory in a plane-wave PAW code, using B3LYP, a hybrid functional that was fitted to molecules, with a fifth of exact exchange, with spin. DFT starts from a learned potential's guess (PET-MAD or PET-OMat) where that lies near the starting structure, and from the starting structure too where the guess goes far. A few collinear magnetic orders are tried wherever a moment survives, and the relaxation keeps the starting symmetry unless such an order lowers it. All this is at 0 K, for perfectly ordered crystals, without zero-point energy, spin–orbit coupling, a Hubbard U or long-range dispersion forces. Here r²SCAN relaxes each crystal first and searches its magnetic orders. B3LYP then relaxes it again on a coarser k-mesh, and its energy is corrected to the usual mesh by the change that r²SCAN shows between the two. In HSE06, where we tested it, that leaves an error of about 2 meV per atom in an insulator, and up to 20 in a metal. Where both functionals give a crystal no moments and a gap of over 0.15 eV, and r²SCAN shows that the coarser mesh displaces its structure, that is corrected in the same way.", "caveats": ["An early structure has it in I4/mmm. This is the accepted orthorhombic one, with long and short Ag–F bonds in each layer."]}, "values": {"volume_Å3_per_atom": 22.91, "density_g_per_cm3": 4.66, "formation_energy_eV_per_atom": -2.267, "band_gap_eV": 2.78, "least_direct_gap_eV": 3.46, "magnetic_order": "ferromagnetic", "net_spin_moment_μB_per_formula_unit": 1.0, "largest_atomic_spin_moment_μB": 0.59}, "structure": {"cell": {"a": 14.368, "b": 6.682, "c": 6.682}, "sites": [["Cs", "8d", 0.3575, 0, 0], ["Ag", "4a", 0, 0, 0], ["F", "8d", 0.1487, 0, 0], ["F", "8f", 0, 0.2226, 0.2226]], "relaxed_in": "B3LYP", "starting_structure": "a calculated one from the Materials Project", "before_relaxation": {"space_group": "Cmce", "cell": {"a": 14.291, "b": 6.435, "c": 6.434}, "sites": [["Cs", "8d", 0.3566, 0, 0], ["Ag", "4a", 0, 0, 0], ["F", "8d", 0.1494, 0, 0], ["F", "8f", 0, 0.2325, 0.2307]]}}, "notes_on_the_results": {"notes": ["Relaxed Cs₂AgF₄: space group Cmce, 14 atoms in the primitive cell, 22.91 Å³ per atom, 4.66 g/cm³", "Neighbours: Cs has 9 F (1 at 3.00, 4 at 3.14 and 4 at 3.34 Å). Ag has 6 F (2 at 2.10, 2 at 2.14 and 2 at 2.62 Å) [AgF₆ octahedron, uneven bonds]. F1 has 1 Ag at 2.14 Å and 5 Cs (1 at 3.00 and 4 at 3.34 Å). F2 has 2 Ag at 2.10 and 2.62 Å (180° apart) and 4 Cs at 3.14 Å. The shortest Cs–Ag distance is 3.92 Å.", "DFT ends in this structure both from the starting structure and from a learned potential's guess.", "Formation energy: −2.267 eV per atom, from bcc Cs (space group Im-3m), fcc Ag (space group Fm-3m) and F₂ molecules.", "Magnetism: ferromagnetic, with a net moment of 1.00 μB per formula unit (μ₀M = 0.073 T). The pairs that F bridges at over 140° are Ag–F–Ag at 4.72 Å (180°). The moments within atomic spheres, whose radii are about 0.4 of each atom's shortest bond and so grow with it, are Ag 0.59, F1 0.10, F2 0.10 μB. r²SCAN searched the magnetic orders from nine collinear starts, and its best with opposed spins was then relaxed in B3LYP, as were parallel spins. In B3LYP it lies 0.2 meV per Ag below them, which is too little to rank them. In r²SCAN itself, the best order with opposed spins lies 0.1 meV per Ag above parallel spins.", "r²SCAN had relaxed the crystal to 21.26 Å³ per atom.", "Band gap (B3LYP): 2.78 eV, from the top of the valence bands at Γ in the majority spin to the bottom of the conduction bands at the zone-boundary point k = (1, 0, 0.5) in the other. The least direct gap within one spin is 3.46 eV, at a point near k = (0.06, 0.23, 0.14). On this structure r²SCAN's gap is 0.99 eV, and its least direct gap within one spin is 1.70 eV. Here k is in the reciprocal axes of the conventional cell."]}, "run_times": {"this_calculation": ["r²SCAN single point, 11 runs: from 9 s (14 atoms, 36 k-points, spin-polarised, light settings) to 35 s (28 atoms, 18 k-points, spin-polarised) on 4 vCPUs, summing to 3.6 min.", "r²SCAN single point, 9 runs (spin-polarised): from 10 s (28 atoms, 18 k-points, light settings) to 18 s (14 atoms, 128 k-points) on 16 vCPUs, summing to 2.0 min.", "r²SCAN relaxation, 2 runs (14 atoms, spin-polarised): 7 s (36 k-points, 2 steps) and 14 s (72 k-points, 8 steps) on 16 vCPUs (Intel Xeon).", "B3LYP single point, 2 runs (14 atoms, spin-polarised): 33 s (3×3×3 k-mesh) and 59 s (36 k-points) on 16 vCPUs (Intel Xeon).", "B3LYP single point (28 atoms, 18 k-points, spin-polarised): 31 s on 32 vCPUs (AMD EPYC).", "PBEsol+U single point, 4 runs (spin-polarised): from 6 s (14 atoms, 15 k-points) to 19 s (28 atoms, 9 k-points) on 4 vCPUs, summing to 51 s.", "PBEsol+U search for the lowest filling of the orbitals, 2 runs (spin-polarised, light settings): 39 s (28 atoms, 9 k-points) and 49 s (14 atoms, 15 k-points) on 4 vCPUs (Intel Xeon).", "B3LYP single point (14 atoms, 36 k-points, spin-polarised): 2.0 min on 16 vCPUs (Intel Xeon).", "B3LYP single point (28 atoms, 18 k-points, spin-polarised): 4.9 min on 32 vCPUs (AMD EPYC).", "B3LYP relaxation (14 atoms, 36 k-points, spin-polarised, 7 steps): 1.9 min on 16 vCPUs (AMD EPYC).", "B3LYP relaxation (28 atoms, 18 k-points, spin-polarised, 7 steps): 2.5 min on 32 vCPUs (AMD EPYC).", "r²SCAN single point with band energies, 4 runs (14 atoms, 144 k-points, spin-polarised): from 10 s (bands at 36 k-points) to 27 s (bands at 5 k-points) on 16 vCPUs, summing to 62 s.", "B3LYP single point with band energies (14 atoms, 3×3×3 k-mesh, bands at 5 k-points, spin-polarised): 53 s on 16 vCPUs (Intel Xeon).", "Together these used 7.2 vCPU-hours."]}}